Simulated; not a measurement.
{"formula": "SrNiGe2", "space_group": "Cmcm", "property": "optical response and colour of a metal", "method": {"name": "r²SCAN", "program": "dft", "known_error": "In our tests on 21 metals, its reflectance near 633 nm missed the measured one by 4 percentage points in the median, but by 19 to 28 in copper, TiN and AuAl₂, and in an earlier test by 38 in VN."}, "notes": ["The spectrum is that of independent particles, without local fields or spin–orbit coupling. The free electrons' damping isn't calculated, but taken as 0.1 eV. The transitions between bands are smeared by 0.1 eV, and their lifetimes, which would smooth peaks and dips, are left out.", "A reflectance is a flat surface's at normal incidence, and the colour is that of its mirror reflection in daylight. They and ε are means over polarisations. The film is free-standing and has that mean ε, and the sunlight is AM1.5G. The sphere is far smaller than the wavelength, and a value for a range is a mean over photon energy. The dip is the lowest clear local minimum from 390 to 750 nm, and its place is only rough.", "The lowest plasmon is taken as the first energy at which ε₁ rises through zero with an ε₂ under 2, or under 5 if that zero is sharp. The strongest peak of energy loss can lie far higher. Over 8 eV ε₁ often grazes zero, so the plasmon can be many eV wide, and another zero could have counted. Its energy hasn't been tested against measurement."], "structure": {"cell": {"a": 4.402, "b": 17.166, "c": 4.179}, "sites": [["Sr", "4c", 0, 0.1077, 0.25], ["Ni", "4c", 0, 0.3178, 0.25], ["Ge", "4c", 0, 0.4565, 0.25], ["Ge", "4c", 0, 0.7492, 0.25]], "relaxed_in": "r²SCAN", "starting_structure": "a calculated one from the Materials Project"}, "values": {"unscreened_plasma_energy_of_free_electrons_eV": 4.55, "least_unscreened_plasma_energy_over_polarisations_eV": 3.32, "polarisation_of_plasmon_and_onset": "along c", "lowest_plasmon_eV": 14.05, "interband_onset_eV": null, "reflectance_percent": {"450 nm": 37, "550 nm": 38, "633 nm": 47, "650 nm": 48}, "permittivity_at_633_nm": {"ε1": -1.6, "ε2": 11}, "dip_in_reflectance": {"wavelength_nm": 460, "reflectance_percent": 37}, "interband_ε2": {"0.5 eV": 47, "0.75 eV": 31, "1 eV": 22, "1.25 eV": 16, "1.5 eV": 13, "2 eV": 10, "3 eV": 11, "5 eV": 6.4}, "plasmonic_quality_−ε1/ε2_at_633_nm": 0.15, "colour_CIELAB": {"L*": 70, "a*": 5, "b*": 3, "C*": 6}, "sunlight_absorbed_by_an_opaque_piece_percent": 46, "daylight_through_a_10_nm_film_percent": 42, "width_of_hyperbolic_range_eV": 0.0, "absorption_of_a_small_sphere_in_water_um2_per_um3": {"400 to 700 nm": 20, "700 to 1350 nm": 8.8}, "mean_interband_ε2_from_800_to_2500_nm": 24}, "ground_state": {"method": "r²SCAN", "program": "dft", "energy_above_hull_meV_per_atom": 0, "magnetic_order": "none"}, "notes_on_the_results": {"notes": ["The free electrons' plasma energy is 4.55 eV (4.6 along a, 3.3 along b and 5.4 along c). The plasmon is given for light polarised along c, where the crystal conducts best. That polarisation's ε₁ first rises through zero at 2.15 eV, but with an ε₂ of 9.6 that is too damped to count as a plasmon. The lowest zero that is sharp, or has little loss, is the plasmon at 14.05 eV.", "Up to 8 eV, the mean ε₂ of the transitions between bands has a local peak of 12 at 4.0 eV. For light polarised along c, the ε₂ of the transitions between bands is already over 1 at 0.3 eV, the lowest energy that is looked at, so no onset is given. A clear window, in which it stays under 1 just above the plasmon, is looked for only where the plasmon lies under 5 eV.", "At 633 nm, depending on the polarisation, it reflects 44% along a, 45% along b and 51% along c, a contrast of 7 points.", "The absorption of a small sphere of it in water has no strong, clear peak between 0.5 and 5 eV, but rises to 70 μm² per μm³ by 5 eV. The sphere's plasmon needs ε₁ near −3.5 and a small ε₂.", "From 3.53 eV to 4.17 eV, ε₁ is negative for one polarisation and positive for another, and that is the widest of several such stretches. But to count as hyperbolic it has to be larger in size than ε₂ in both, and no such range is 0.05 eV wide. Within that stretch it comes nearest at 4.00 eV, where ε is 4.3 + 14i along a, −0.05 + 10i along b and −3.4 + 11i along c."]}, "run_times": {"this_property": ["r²SCAN single point with independent-particle optics (8 atoms, 384 k-points, 66 empty bands): 12 min on 4 vCPUs (AMD EPYC)."]}}